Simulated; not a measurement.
{"formula": "Zr2Mn3Ge", "space_group": "P6_3/mmc", "property": "electric field gradients and quadrupole couplings", "method": {"name": "r²SCAN", "program": "dft", "known_error": "In our tests on 74 crystals, none a known magnet or with a U, 83 quadrupole couplings lay typically 10% from the measured ones, but small ones can be far off, and in four salts with nearly degenerate d orbitals Fe's Mössbauer splittings were mostly 1.6 to 3 times too large."}, "notes": ["The gradients are for atoms at rest. Vzz is the tensor's principal value of largest size. A coupling is the size of eQVzz/h, for the isotope's tabulated quadrupole moment Q (Stone, IAEA, INDC(NDS)-0833, 2021).", "The remaining notes are on the crystal's structure and ground state.", "r²SCAN can give a metal moments that are too large, or that the real one lacks, and can choose the wrong order.", "r²SCAN's large moments on Mn made several metals' volumes over 5% too large in our tests."], "caution": "Some of these results are doubtful; see the notes after them.", "values": {"sites": {"Zr": {"Vzz_1e21_V_per_m2": -5.04, "asymmetry": 0.23, "isotope": "91Zr", "quadrupole_coupling_size_MHz": 21.5, "highest_NQR_line_MHz": 6.37}, "Mn": {"Vzz_1e21_V_per_m2": -2.84, "asymmetry": 0.59, "isotope": "55Mn", "quadrupole_coupling_size_MHz": 22.7, "highest_NQR_line_MHz": 6.42}, "Ge": {"Vzz_1e21_V_per_m2": -3.49, "asymmetry": 0.17, "isotope": "73Ge", "quadrupole_coupling_size_MHz": 16.6, "highest_NQR_line_MHz": 2.75}}}, "structure": {"cell": {"a": 5.292, "c": 8.311}, "sites": [["Zr", "4f", "1/3", "2/3", 0.0552], ["Mn", "6h", 0.8291, 0.6582, 0.25], ["Ge", "2a", 0, 0, 0]], "relaxed_in": "r²SCAN", "starting_structure": "a guess, made by putting other elements into another crystal's structure, and relaxing or resizing it with learned potentials"}, "ground_state": {"method": "r²SCAN", "program": "dft", "energy_above_hull_meV_per_atom": 63, "magnetic_order": "antiferromagnetic"}, "notes_on_the_results": {"notes": ["By Löwdin's projections, Mn's d orbitals hold 5.67 electrons, and dxy + dx²−y² − (dxz + dyz)/2 − dz² is −0.07, with z along the axis of Vzz. These counts move charge from anions to cations, so they compare only between sites with like neighbours, and to about 0.03 electron. A positive imbalance makes Vzz more positive, but uneven p orbitals, which aren't counted, often outweigh it.", "At Zr and Ge, a coarser mesh of k-points may change the gradient by up to a quarter, or by 0.04 × 10²¹ V/m² where it is small.", "The gradients are those of the magnetic state, whose order, uneven filling of the orbitals or slight distortion can give a site a gradient or an asymmetry that the structure's symmetry forbids. Where it makes a site's atoms differ, the largest is given. Vzz runs from ±2.46 to 2.84 at Mn. An NQR line leaves out the hyperfine field of that order, which would split it.", "The remaining notes are on the crystal's structure and ground state.", "In its magnetic order, a distortion strains the crystal by up to 0.4% and shifts atoms by up to 0.04 Å, which is averaged out in the structure that is given."]}, "run_times": {"this_property": ["r²SCAN single point with electric field gradients, 2 runs (24 atoms, spin-polarised): 56 s (224 k-points) and 1.7 min (480 k-points) on 16 vCPUs (AMD EPYC).", "r²SCAN single point (24 atoms, 224 k-points, spin-polarised): 48 s on 16 vCPUs (AMD EPYC).", "Together these used 54 vCPU-minutes."]}}